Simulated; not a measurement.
{"formula": "K3NaSn3Se8", "space_group": "P4/nbm", "property": "relaxed structure and ground state", "method": {"name": "optB86b-vdW", "program": "VASP 6.6.1", "in_general": "The crystal is relaxed with density functional theory in VASP, a plane-wave PAW code, using optB86b-vdW, a nonlocal van der Waals functional, with spin. DFT starts from a learned potential's guess (PET-MAD or PET-OMat) where that lies near the starting structure, and from the starting structure too where the guess goes far. A few collinear magnetic orders are tried wherever a moment survives, and the relaxation keeps the starting symmetry unless such an order lowers it. All this is at 0 K, for perfectly ordered crystals, without zero-point energy, spin–orbit coupling or a Hubbard U. VASP gives the energies, forces and stresses, and our own optimiser moves the atoms and the cell, with the stress corrected for the finite cutoff."}, "values": {"volume_Å3_per_atom": 30.11, "density_g_per_cm3": 4.15, "formation_energy_eV_per_atom": -0.789, "band_gap_eV": 1.33, "least_direct_gap_eV": 1.33, "magnetic_order": "none"}, "structure": {"origin_choice": 2, "cell": {"a": 8.101, "c": 13.762}, "sites": [["K", "2a", 0.25, 0.25, 0], ["K", "4g", 0.25, 0.25, 0.2743], ["Na", "2c", 0.75, 0.25, 0], ["Sn", "2d", 0.75, 0.25, 0.5], ["Sn", "4h", 0.75, 0.25, 0.2441], ["Se", "8m", 0.0644, 0.9356, 0.1444], ["Se", "8m", 0.0814, 0.9186, 0.6238]], "relaxed_in": "optB86b-vdW", "starting_structure": "a measured one from the Crystallography Open Database", "before_relaxation": {"space_group": "P4/nbm", "origin_choice": 2, "cell": {"a": 8.121, "c": 13.672}, "sites": [["K", "2a", 0.25, 0.25, 0], ["K", "4g", 0.25, 0.25, 0.2773], ["Na", "2c", 0.75, 0.25, 0], ["Sn", "2d", 0.75, 0.25, 0.5], ["Sn", "4h", 0.75, 0.25, 0.2458], ["Se", "8m", 0.0689, 0.9311, 0.1473], ["Se", "8m", 0.0858, 0.9142, 0.622]]}}, "measured": ["Measured at an unlisted temperature: a = 8.121 Å and c = 13.672 Å (Chen et al., Acta Crystallographica C, 2000; COD 2011406). The relaxed volume is 0.2% larger. In the measured cell, the relaxed fractional coordinates put every atom within 0.07 Å of its measured place."], "notes_on_the_results": {"notes": ["Relaxed K₃NaSn₃Se₈: space group P4/nbm, 30 atoms in the primitive cell, 30.11 Å³ per atom, 4.15 g/cm³", "Neighbours: K1 has 8 Se at 3.56 Å. K2 has 8 Se (4 at 3.32 and 4 at 3.46 Å). Na has 4 Se at 2.91 Å [NaSe₄ tetrahedron, angles 94 to 118°]. Sn1 and Sn2 have 4 Se at 2.53 to 2.65 Å [SnSe₄ tetrahedron, angles 93 to 116°]. Se1 has 1 Sn at 2.53 Å, 1 Na at 2.91 Å and 4 K (2 at 3.46 and 2 at 3.56 Å). Se2 has 2 Sn at 2.58 and 2.65 Å (85° apart) and 2 K at 3.32 Å. The shortest Na–Sn distance is 3.36 Å, Sn–Sn 3.52 Å and K–K 3.77 Å.", "Formation energy: −0.789 eV per atom, from bcc K (space group Im-3m), bcc Na (space group Im-3m), white Sn (space group I4_1/amd; optB86b-vdW puts this form 23 meV per atom lower than grey Sn) and trigonal Se (space group P3_121).", "Magnetism: no moments survive from a start with parallel spins.", "Band gap (optB86b-vdW): 1.33 eV, direct, at Γ."]}, "run_times": {"this_calculation": ["The learned potential PET-MAD, first guess at the structure, which DFT may not use (30 atoms): 18 s on 4 vCPUs (AMD EPYC).", "VASP, optB86b-vdW single point, 2 runs (30 atoms): 2.7 min (8 k-points, spin-polarised, light settings) and 4.1 min (36 k-points) on 32 vCPUs (AMD EPYC).", "The learned potential PET-OMat, finite-difference Hessian to precondition DFT's relaxation (30 atoms): 18 s on 4 vCPUs (AMD EPYC).", "VASP, optB86b-vdW relaxation (30 atoms, 8 k-points, 4 steps): 7.4 min on 32 vCPUs (AMD EPYC).", "VASP, optB86b-vdW single point with band energies (30 atoms, 18 k-points, bands at 69 k-points): 18 min on 32 vCPUs (AMD EPYC).", "Together these used 17 vCPU-hours."]}}